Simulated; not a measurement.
{"formula": "Cu3Ag2Al8", "space_group": "Cmmm", "property": "electric field gradients and quadrupole couplings", "method": {"name": "r²SCAN", "program": "dft", "known_error": "In our tests on 74 crystals, 83 quadrupole couplings of various elements lay typically 10% from the measured ones, and within 25% four times in five, though small ones can be far off."}, "notes": ["The gradients are for atoms at rest. Vzz is the tensor's principal value of largest size. A coupling is the size of eQVzz/h, for the isotope's tabulated quadrupole moment Q (Stone, IAEA, INDC(NDS)-0833, 2021). A site's number counts its element's sites in the structure's order."], "caution": "Some of these results are doubtful; see the notes after them.", "structure": {"cell": {"a": 8.273, "b": 12.216, "c": 4.139}, "sites": [["Cu", "2a", 0, 0, 0], ["Cu", "4h", 0.2487, 0, 0.5], ["Ag", "4i", 0, 0.252, 0], ["Al", "4j", 0, 0.1246, 0.5], ["Al", "4j", 0, 0.3846, 0.5], ["Al", "8p", 0.244, 0.3808, 0]], "relaxed_in": "r²SCAN", "starting_structure": "a calculated one from the Alexandria database"}, "values": {"sites": {"Cu1": {"Vzz_1e21_V_per_m2": 1.33, "asymmetry": 0.01, "Vzz_axis": "along b", "isotope": "63Cu", "quadrupole_coupling_size_MHz": 7.08, "highest_NQR_line_MHz": 3.54}, "Cu2": {"Vzz_1e21_V_per_m2": -1.58, "asymmetry": 0.04, "Vzz_axis": "along b", "isotope": "63Cu", "quadrupole_coupling_size_MHz": 8.43, "highest_NQR_line_MHz": 4.22}, "Ag": {"Vzz_1e21_V_per_m2": 1.3, "asymmetry": 0.38}, "Al1": {"Vzz_1e21_V_per_m2": -0.71, "asymmetry": 0.72, "isotope": "27Al", "quadrupole_coupling_size_MHz": 2.5, "highest_NQR_line_MHz": 0.693}, "Al2": {"Vzz_1e21_V_per_m2": -0.5, "asymmetry": 0.33, "isotope": "27Al", "quadrupole_coupling_size_MHz": 1.76, "highest_NQR_line_MHz": 0.518}, "Al3": {"Vzz_1e21_V_per_m2": 0.85, "asymmetry": 0.91, "isotope": "27Al", "quadrupole_coupling_size_MHz": 3.02, "highest_NQR_line_MHz": 0.809}}}, "ground_state": {"method": "r²SCAN", "program": "dft", "energy_above_hull_meV_per_atom": 68, "magnetic_order": "none"}, "notes_on_the_results": {"notes": ["At Cu2, a coarser mesh of k-points changes the gradient by 10%.", "By Löwdin's projections, Cu1's d orbitals hold 9.72 electrons, and dxy + dx²−y² − (dxz + dyz)/2 − dz² is 0.00, with z along the axis of Vzz; Cu2's d orbitals hold 9.68 electrons, and dxy + dx²−y² − (dxz + dyz)/2 − dz² is 0.00, with z along the axis of Vzz. These counts move charge from anions to cations, so they compare only between sites with like neighbours, and to about 0.03 electron. A positive imbalance makes Vzz more positive, but uneven p orbitals, which aren't counted, often outweigh it.", "At Ag, Al1, Al2 and Al3, a coarser mesh of k-points may change the gradient by up to a quarter, or by 0.04 × 10²¹ V/m² where it is small.", "Where the asymmetry is near 1, Vzz's sign and axis say little."]}, "run_times": {"this_property": ["r²SCAN single point with electric field gradients (13 atoms, 960 k-points): 16 s on 16 vCPUs (AMD EPYC).", "r²SCAN single point with electric field gradients (13 atoms, 384 k-points): 25 s on 4 vCPUs (AMD EPYC).", "r²SCAN single point (13 atoms, 432 k-points): 14 s on 16 vCPUs (AMD EPYC).", "Together these used 9.7 vCPU-minutes."]}}